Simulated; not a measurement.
{"series": "The ions of WOₙMe2, in the gas", "what_changes": "the number of O ligands, n", "about": "These values are gathered from the members' own records, and the series may have further members that aren't given here. A pair of members is compared in the methods that have both. The methods disagree on it if two put it in opposite orders, each by more than any stated margin, and it's otherwise too close to tell if one is within that margin. Signs are counted likewise. A percentage is null where the mean size is within the margin. Agreement between methods doesn't show that they're right.", "quantities": [{"quantity": "the vertical ionisation energy, in eV", "methods_and_checks": ["Single points in PySCF, in a triple-zeta basis with diffuse functions (quadruple zeta for CCSD(T)), on ωB97X-D3(BJ) structures, with a shared spin–orbit shift and, unless the value is vertical, zero-point energy. A member may never have been made. The check that follows covers only the members that are marked as within it. On 24 measured vertical ionisation energies of transition metals' compounds (d⁰ and d¹⁰ halides and oxides, metallocenes and two carbonyls), ωB97M-V is off by a mean of 0.22 eV (2.3%), which passes the limit of 5% that was set beforehand, as do its trends."], "members": [{"member": "W(O)Me2", "note": "The singlet of W(O)Me2 lies too close to its triplet to be sure of its spin.", "ωB97M-V": 8.4, "PBE0-D3(BJ)": 8.36, "r²SCAN-D4": 8.22, "B2GP-PLYP-D3(BJ)": 8.25, "CCSD(T)": 8.36}, {"member": "WO2Me2", "note": "In the reference determinant of B2GP-PLYP-D3(BJ), WO2Me2⁺ at the neutral's structure is a mixture of spins (⟨S²⟩ is 0.91, against 0.75 for a pure doublet), which makes B2GP-PLYP-D3(BJ) less sure.", "ωB97M-V": 10.94, "PBE0-D3(BJ)": 10.71, "r²SCAN-D4": 10.62, "B2GP-PLYP-D3(BJ)": 11.26, "CCSD(T)": 11.06}], "agreement": {"margin": 0.05, "all methods": {"on_each_member's_sign": {"agree": 2, "disagree": 0}, "on_each_pair's_order": {"agree": 1, "disagree": 0}}, "PBE0-D3(BJ) against ωB97M-V": {"on_each_member's_sign": {"agree": 2, "disagree": 0}, "on_each_pair's_order": {"agree": 1, "disagree": 0}, "mean_difference": -0.135, "mean_absolute_difference_as_percent_of_the_mean_size": 1.4, "mean_absolute_difference_in_changes_between_members_as_percent_of_their_mean_size": 7.5}, "r²SCAN-D4 against ωB97M-V": {"on_each_member's_sign": {"agree": 2, "disagree": 0}, "on_each_pair's_order": {"agree": 1, "disagree": 0}, "mean_difference": -0.25, "mean_absolute_difference_as_percent_of_the_mean_size": 2.6, "mean_absolute_difference_in_changes_between_members_as_percent_of_their_mean_size": 5.5}, "B2GP-PLYP-D3(BJ) against ωB97M-V": {"on_each_member's_sign": {"agree": 2, "disagree": 0}, "on_each_pair's_order": {"agree": 1, "disagree": 0}, "mean_difference": 0.085, "mean_absolute_difference_as_percent_of_the_mean_size": 2.4, "mean_absolute_difference_in_changes_between_members_as_percent_of_their_mean_size": 18.5}, "CCSD(T) against ωB97M-V": {"on_each_member's_sign": {"agree": 2, "disagree": 0}, "on_each_pair's_order": {"agree": 1, "disagree": 0}, "mean_difference": 0.04, "mean_absolute_difference_as_percent_of_the_mean_size": 0.8, "mean_absolute_difference_in_changes_between_members_as_percent_of_their_mean_size": 6.3}}}, {"quantity": "the adiabatic ionisation energy, in eV", "methods_and_checks": ["Single points in PySCF, in a triple-zeta basis with diffuse functions (quadruple zeta for CCSD(T)), on ωB97X-D3(BJ) structures, with a shared spin–orbit shift and, unless the value is vertical, zero-point energy. A member may never have been made. Each ion has the lowest form that any start reached. Other isomers weren't searched for, and may lie lower. The check that follows covers only the members that are marked as within it. On 23 measured adiabatic ionisation energies of transition metals' compounds (small oxides, carbonyls, Cp compounds and three monofluorides), ωB97M-V is off by a mean of 0.22 eV (2.9%), which passes the limit of 5% that was set beforehand, as do its trends."], "members": [{"member": "W(O)Me2", "note": "The singlet of W(O)Me2 lies too close to its triplet to be sure of its spin.", "ωB97M-V": 7.4, "PBE0-D3(BJ)": 7.31, "r²SCAN-D4": 7.17, "B2GP-PLYP-D3(BJ)": 7.18, "CCSD(T)": 7.35}, {"member": "WO2Me2", "ωB97M-V": 10.6, "PBE0-D3(BJ)": 10.37, "r²SCAN-D4": 10.2, "B2GP-PLYP-D3(BJ)": 10.32, "CCSD(T)": 10.42}], "agreement": {"margin": 0.05, "all methods": {"on_each_member's_sign": {"agree": 2, "disagree": 0}, "on_each_pair's_order": {"agree": 1, "disagree": 0}}, "PBE0-D3(BJ) against ωB97M-V": {"on_each_member's_sign": {"agree": 2, "disagree": 0}, "on_each_pair's_order": {"agree": 1, "disagree": 0}, "mean_difference": -0.16, "mean_absolute_difference_as_percent_of_the_mean_size": 1.8, "mean_absolute_difference_in_changes_between_members_as_percent_of_their_mean_size": 4.4}, "r²SCAN-D4 against ωB97M-V": {"on_each_member's_sign": {"agree": 2, "disagree": 0}, "on_each_pair's_order": {"agree": 1, "disagree": 0}, "mean_difference": -0.315, "mean_absolute_difference_as_percent_of_the_mean_size": 3.5, "mean_absolute_difference_in_changes_between_members_as_percent_of_their_mean_size": 5.3}, "B2GP-PLYP-D3(BJ) against ωB97M-V": {"on_each_member's_sign": {"agree": 2, "disagree": 0}, "on_each_pair's_order": {"agree": 1, "disagree": 0}, "mean_difference": -0.25, "mean_absolute_difference_as_percent_of_the_mean_size": 2.8, "mean_absolute_difference_in_changes_between_members_as_percent_of_their_mean_size": 1.9}, "CCSD(T) against ωB97M-V": {"on_each_member's_sign": {"agree": 2, "disagree": 0}, "on_each_pair's_order": {"agree": 1, "disagree": 0}, "mean_difference": -0.115, "mean_absolute_difference_as_percent_of_the_mean_size": 1.3, "mean_absolute_difference_in_changes_between_members_as_percent_of_their_mean_size": 4.1}}}, {"quantity": "the adiabatic electron affinity, in eV", "methods_and_checks": ["Single points in PySCF, in a triple-zeta basis with diffuse functions (quadruple zeta for CCSD(T)), on ωB97X-D3(BJ) structures, with a shared spin–orbit shift and, unless the value is vertical, zero-point energy. A member may never have been made. Each ion has the lowest form that any start reached. Other isomers weren't searched for, and may lie lower. The check that follows covers only the members that are marked as within it. On 36 measured adiabatic electron affinities of transition metals' compounds (mostly oxides and carbonyls, with only two halides), ωB97M-V is off by a mean of 0.20 eV (9.8%), which passes the limit of 12% that was set beforehand, as do its trends."], "members": [{"member": "W(O)Me2", "note": "The singlet of W(O)Me2 lies too close to its triplet to be sure of its spin.", "ωB97M-V": 1.1, "PBE0-D3(BJ)": 0.97, "r²SCAN-D4": 0.99, "B2GP-PLYP-D3(BJ)": 1.15, "CCSD(T)": 1.24}, {"member": "WO2Me2", "ωB97M-V": 1.31, "PBE0-D3(BJ)": 1.13, "r²SCAN-D4": 1.03, "B2GP-PLYP-D3(BJ)": 1.04, "CCSD(T)": 1.22}], "agreement": {"margin": 0.05, "all methods": {"on_each_member's_sign": {"agree": 2, "disagree": 0}, "on_each_pair's_order": {"agree": 0, "disagree": 1}}, "PBE0-D3(BJ) against ωB97M-V": {"on_each_member's_sign": {"agree": 2, "disagree": 0}, "on_each_pair's_order": {"agree": 1, "disagree": 0}, "mean_difference": -0.155, "mean_absolute_difference_as_percent_of_the_mean_size": 12.9, "mean_absolute_difference_in_changes_between_members_as_percent_of_their_mean_size": 23.8}, "r²SCAN-D4 against ωB97M-V": {"on_each_member's_sign": {"agree": 2, "disagree": 0}, "on_each_pair's_order": {"agree": 0, "disagree": 0, "too_close_to_tell": 1}, "mean_difference": -0.195, "mean_absolute_difference_as_percent_of_the_mean_size": 16.2, "mean_absolute_difference_in_changes_between_members_as_percent_of_their_mean_size": 81.0}, "B2GP-PLYP-D3(BJ) against ωB97M-V": {"on_each_member's_sign": {"agree": 2, "disagree": 0}, "on_each_pair's_order": {"agree": 0, "disagree": 1}, "mean_difference": -0.11, "mean_absolute_difference_as_percent_of_the_mean_size": 13.3, "mean_absolute_difference_in_changes_between_members_as_percent_of_their_mean_size": 152.4}, "CCSD(T) against ωB97M-V": {"on_each_member's_sign": {"agree": 2, "disagree": 0}, "on_each_pair's_order": {"agree": 0, "disagree": 0, "too_close_to_tell": 1}, "mean_difference": 0.025, "mean_absolute_difference_as_percent_of_the_mean_size": 9.5, "mean_absolute_difference_in_changes_between_members_as_percent_of_their_mean_size": 109.5}}}, {"quantity": "the peak of the total cross section for ionisation by electrons, in Å²", "methods_and_checks": ["The binary-encounter-Bethe (BEB) model, on PySCF's Hartree–Fock orbitals with its threshold moved to DFT's ionisation energy, or on G₀W₀'s levels from ωB97X-D3(BJ). Both have core potentials beyond Ne. On 1 measured peak cross section of a transition metal's compound, BEB on Hartree–Fock's levels is off by 0.30 Å² (2.0%), but that is too few to judge."], "members": [{"member": "W(O)Me2", "note": "The singlet of W(O)Me2 lies too close to its triplet to be sure of its spin.", "BEB on Hartree–Fock's levels": 11.9, "BEB on G₀W₀'s levels": 13.8}, {"member": "WO2Me2", "BEB on Hartree–Fock's levels": 12.0, "BEB on G₀W₀'s levels": 14.0}], "agreement": {"BEB on G₀W₀'s levels against BEB on Hartree–Fock's levels": {"on_each_member's_sign": {"agree": 2, "disagree": 0}, "on_each_pair's_order": {"agree": 1, "disagree": 0}, "mean_difference": 1.95, "mean_absolute_difference_as_percent_of_the_mean_size": 16.3, "mean_absolute_difference_in_changes_between_members_as_percent_of_their_mean_size": 100.0}}}, {"quantity": "the mean static electronic polarisability, in Å³", "methods_and_checks": ["ωB97M-V without its VV10 term, in PySCF, with all electrons in x2c-TZVPPall and diffuse functions. The polarisability is the electronic part alone, from the dipole in small static fields. The check that follows covers only the members that are marked as within it. On 16 measured polarisabilities (of hydrides, halides, three metallocenes and OsO4), ωB97M-V is off by a mean of 0.31 Å³ (3.6%), which passes the limit of 6% that was set beforehand, as do its trends."], "members": [{"member": "W(O)Me2", "note": "The singlet of W(O)Me2 lies too close to its triplet to be sure of its spin.", "ωB97M-V": 10.7}, {"member": "WO2Me2", "ωB97M-V": 10.5}]}]}